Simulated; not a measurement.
{"formula": "MgZn10Ga2", "space_group": "Fmmm", "property": "Bader charges", "method": {"name": "r²SCAN, with Bader's analysis of the density", "program": "our DFT code", "known_error": "In our tests on over 100 crystals, our DFT code's and VASP's mean charges of an element differed by 0.01 e in the median, and by about 0.3 e at most, in perchlorates, where our DFT code's match a calculation with all the electrons."}, "notes": ["Sites are numbered by element in the order of the structure's list, and are given only where an element's atoms differ by 0.05 e or more.", "A Bader charge is not an oxidation state: in a salt it's usually smaller, and in an alloy it also counts how the atoms share the space.", "Our own script averages the atoms' charges, and gives any maximum of the density on a bond between two like atoms of a non-metal or metalloid to those atoms.", "Electrons between the atoms, as in an electride, count as an atom's unless the density has a maximum there."], "values": {"mean_charges_e": {"Mg": 1.6, "Zn": -0.11, "Ga": -0.25}, "charges_of_unlike_sites_e": {"Zn1": -0.15, "Zn2": -0.12, "Zn3": -0.08}, "mean_basin_volumes_Å3": {"Mg": 7.5, "Zn": 16.1, "Ga": 17.2}}, "structure": {"cell": {"a": 5.325, "b": 12.229, "c": 12.444}, "sites": [["Mg", "4a", 0, 0, 0], ["Zn", "8e", 0.25, 0.25, 0], ["Zn", "16m", 0, 0.1102, 0.3926], ["Zn", "16m", 0, 0.1788, 0.1743], ["Ga", "8d", 0.25, 0, 0.25]], "relaxed_in": "r²SCAN", "starting_structure": "a calculated one from the Alexandria database"}, "ground_state": {"method": "r²SCAN", "program": "our DFT code", "energy_above_hull_meV_per_atom": 90, "magnetic_order": "none"}, "run_times": {"this_property": ["Our DFT code, r²SCAN single point with Bader charges (13 atoms, 500 k-points): 19 s on 16 vCPUs (AMD EPYC)."]}}